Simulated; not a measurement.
{"formula": "BaAuZn2Ga", "space_group": "I4mm", "property": "Mössbauer parameters", "of": {"nucleus": "197Au"}, "method": {"name": "r²SCAN", "program": "dft", "known_error": "Those of linear gold(I) were 11 to 38% too small, and those of square-planar gold(III) up to 1.9 mm/s off, most of all where the measured one is near zero."}, "notes": ["Spin–orbit coupling is left out, which can move the gradients at and beside Au. In our tests it moved some heavy elements' by next to nothing, and Bi's in Bi₂Se₃ by over half.", "The line was fitted to shifts from −1.47 to +2.45 mm/s, so one outside that range may be further off."], "values": {"sites": {"Au": {"isomer_shift_mm_per_s": null, "quadrupole_splitting_mm_per_s": -1.23, "Vzz_1e21_V_per_m2": -11.6, "asymmetry": 0, "Vzz_axis": "along c (towards a neighbouring Ga)"}}}, "structure": {"cell": {"a": 4.58, "c": 10.596}, "sites": [["Ba", "2a", 0, 0, 0], ["Au", "2a", 0, 0, 0.3758], ["Zn", "4b", 0, 0.5, 0.2442], ["Ga", "2a", 0, 0, 0.6296]], "relaxed_in": "r²SCAN", "starting_structure": "a calculated one from the Open Quantum Materials Database"}, "ground_state": {"method": "r²SCAN", "program": "dft", "energy_above_hull_meV_per_atom": 37, "magnetic_order": "none"}, "notes_on_the_results": {"notes": ["The parameters are for atoms at rest. Velocities are for the γ ray of 77.3 keV. The splitting has the sign of eQVzz, for the ground level's tabulated quadrupole moment Q of +547 mb (Stone, IAEA, INDC(NDS)-0833, 2021).", "At Au the isomer shift comes out as +5.02 mm/s.", "By Löwdin's projections in the DFT code, Au's d orbitals hold 9.72 electrons, and dxy + dx²−y² − (dxz + dyz)/2 − dz² is +0.01, with z along the axis of Vzz. These counts move charge from anions to cations, so they compare only between sites with like neighbours, and to about 0.03 electron. A positive imbalance makes Vzz more positive, but uneven p orbitals, which aren't counted, often outweigh it.", "The isomer shift is against a source in Pt, from the density at the nucleus by a straight line that is fitted to the measured shifts of 12 sites. It misses those by nearly a fifth of their range, so the shift isn't given as a value."]}, "run_times": {"this_property": ["r²SCAN single point with electric field gradients (5 atoms, 3,888 k-points): 29 s on 4 vCPUs (Intel Xeon).", "r²SCAN single point with electric field gradients on a coarser k-mesh as a check (5 atoms, 1,600 k-points): 50 s on 4 vCPUs (Intel Xeon).", "r²SCAN single point (5 atoms, 864 k-points): 24 s on 4 vCPUs (AMD EPYC).", "Together these used 6.9 vCPU-minutes."]}}